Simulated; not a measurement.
{"formula": "NaFeN", "space_group": "P2_1/c", "property": "magnetocrystalline anisotropy and orbital moments", "method": {"name": "r²SCAN with spin–orbit coupling, by second variation with a local stand-in for r²SCAN's exchange–correlation kernel in the spins' response", "program": "dft", "known_error": "On insulators with first-row d³ or high-spin d⁵ ions in our tests, it missed the measured anisotropy by up to 0.35 meV per magnetic atom."}, "notes": ["In the calculated order, spins are opposed in all of the Fe–Fe pairs at 2.42 Å and in none at 3.02 Å. The real crystal's pattern can be another.", "Orbital moments are means over a site's atoms, within atomic spheres, in second variation, and positive where parallel to the atom's spin.", "The finest k-mesh has 512 points, with 101 empty bands and a smearing of 0.05 eV.", "The anisotropy is for 0 K, and includes the dipolar energy. We haven't tested the orbital moments against measurements.", "The remaining notes are on the crystal's structure and ground state.", "r²SCAN can choose the wrong magnetic order, or give one to a crystal that really has none."], "caution": "The crystal's structure or ground state is in some doubt; see the notes after the results.", "values": {"anisotropy_constant_MJ_per_m3": 0.22, "anisotropy_energy_meV_per_magnetic_atom": 0.059, "easy_axis": "[1 0 −2]", "hard_axis": "[403]", "direction_is_clear_of_the_known_error": false, "orbital_moments_μB": {"spins along [1 0 −2]": {"Fe": 0.038, "N": 0.003}, "spins along b": {"Fe": 0.027, "N": -0.001}}}, "structure": {"cell": {"a": 6.025, "b": 5.274, "c": 6.456, "beta": 124.51}, "sites": [["Na", "4e", 0.1451, 0.0801, 0.2724], ["Fe", "4e", 0.4232, 0.6108, 0.3063], ["N", "4e", 0.3387, 0.6779, 0.5388]], "relaxed_in": "r²SCAN", "starting_structure": "a calculated one from the Alexandria database"}, "ground_state": {"method": "r²SCAN", "program": "dft", "energy_above_hull_meV_per_atom": 0, "magnetic_order": "antiferromagnetic"}, "notes_on_the_results": {"notes": ["Spin–orbit coupling is added to the collinear state by second variation. In r²SCAN the spin moments within atomic spheres are Fe ±2.67 μB. Without spin–orbit coupling, and on a rough k-mesh, the gap is about 1.0 eV.", "The easiest direction comes out as [1 0 −2]. Spins along b cost 0.059 meV per magnetic atom more, and along [403], the hardest, 0.303. The barrier between the first two is K = 0.222 MJ/m³. In our tests on insulators semilocal functionals have missed by as much as this K, so which direction is easiest is in some doubt.", "In meV per magnetic atom, the energy along b less that along [1 0 −2] is made of +0.116 from spin–orbit coupling in second variation and −0.058 from the dipolar fields of every atom's moment, an anion's too (without a sample's shape). Half the change in each element's spin–orbit energy is Na +0.000, Fe +0.121, N −0.006. That splits what two elements cause together equally between them, and would add up to the first part if second order were exact.", "The remaining notes are on the crystal's structure and ground state.", "The crystal's relaxation moved far from the starting structure.", "Without a U, the gap in r²SCAN of a compound with moments on an open d shell can be several times too narrow."]}, "run_times": {"this_property": ["r²SCAN single point with force-theorem magnetic anisotropy (12 atoms, 64 k-points, spin-polarised): 2.0 min on 4 vCPUs (Intel Xeon).", "r²SCAN single point with force-theorem magnetic anisotropy (12 atoms, 64 k-points, 512-point k-mesh for the non-self-consistent bands, spin-polarised): 2.2 min on 16 vCPUs (Intel Xeon).", "pymatgen, Ewald sums of magnetic dipoles: 1 s on 4 vCPUs (AMD EPYC).", "Together these used 44 vCPU-minutes."]}}